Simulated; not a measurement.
{"formula": "Ca2MgPt4Ge3", "space_group": "P-4m2", "property": "Bader charges", "method": {"name": "r²SCAN, with Bader's analysis of the density", "program": "our DFT code", "known_error": "In our tests on over 100 crystals, our DFT code's and VASP's mean charges of an element differed by 0.01 e in the median, and by about 0.3 e at most, in perchlorates, where our DFT code's match a calculation with all the electrons."}, "notes": ["Sites are numbered by element in the order of the structure's list, and are given only where an element's atoms differ by 0.05 e or more.", "A Bader charge is not an oxidation state: in a salt it's usually smaller, and in an alloy it also counts how the atoms share the space.", "Our own script averages the atoms' charges, and gives any maximum of the density on a bond between two like atoms of a non-metal or metalloid to those atoms.", "Electrons between the atoms, as in an electride, count as an atom's unless the density has a maximum there.", "The values leave out spin–orbit coupling."], "values": {"mean_charges_e": {"Ca": 1.45, "Mg": 1.58, "Pt": -1.27, "Ge": 0.19}, "charges_of_unlike_sites_e": {"Pt1": -0.81, "Pt2": -0.83, "Pt3": -1.72, "Ge1": -0.03, "Ge2": 0.31}, "mean_basin_volumes_Å3": {"Ca": 13.5, "Mg": 5.8, "Pt": 26.1, "Ge": 17.2}}, "structure": {"cell": {"a": 4.182, "c": 10.791}, "sites": [["Ca", "2g", 0, 0.5, 0.2561], ["Mg", "1a", 0, 0, 0], ["Pt", "1c", 0.5, 0.5, 0.5], ["Pt", "1d", 0, 0, 0.5], ["Pt", "2g", 0, 0.5, 0.8569], ["Ge", "1b", 0.5, 0.5, 0], ["Ge", "2g", 0, 0.5, 0.6313]], "relaxed_in": "r²SCAN", "starting_structure": "a calculated one from the Alexandria database"}, "ground_state": {"method": "r²SCAN", "program": "our DFT code", "energy_above_hull_meV_per_atom": 23, "magnetic_order": "none"}, "run_times": {"this_property": ["Our DFT code, r²SCAN single point with Bader charges (10 atoms, 432 k-points): 33 s on 4 vCPUs (AMD EPYC)."]}}